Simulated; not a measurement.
{"formula": "Nb4SnC2Sb", "space_group": "P-6m2", "property": "relaxed structure and formation energy", "method": {"name": "r²SCAN", "program": "dft", "known_error": "On alloys and other crystals with few anions or none in our tests, it missed measured formation enthalpies by 0.05 eV per atom and volumes by 1.5% on average. Its competing phases and elements may have used any of our builds. Put on one zero, their energies agreed within 0.13 meV per atom in nine of ten, but about one magnetic run in fifty ended in another state."}, "notes": ["A learned potential took the relaxation's first steps, and DFT finished it. No distortion of lower symmetry was looked for, except any that an order of spins or orbitals brings, so the crystal may be unstable against one.", "The values with spin–orbit coupling rest on a further run, with no atom moved. All the others leave it out.", "The hull is built from a list of measured and predicted phases of these elements, in the same method. Most of those were relaxed by a learned potential and then loosely by DFT, which in a few left the potential's cell as it was.", "In our tests the cohesive energies of 22 transition metals missed by 0.4 eV per atom on average, and a compound carries its elements' errors in proportion.", "The states at the Fermi level are averaged over about 0.1 eV.", "A label such as Nb1 counts that element's sites, in the structure's order.", "Our list of phases has no other structure of this formula, so none was compared.", "r²SCAN puts grey tin, the reference for Sn, about 0.1 eV per atom too far below white tin, the metal (against the real difference in Mehl et al., arXiv:2010.07168). So a metal's formation energy can be about 0.1 eV too high for each Sn atom, as our fit to measured intermetallics also finds, with a wide scatter. That changes its energy above the hull only where elemental Sn is a competing phase."], "structure": {"cell": {"a": 3.311, "c": 13.428}, "sites": [["Nb", "2g", 0, 0, 0.337], ["Nb", "2h", "1/3", "2/3", 0.1704], ["Sn", "1a", 0, 0, 0], ["C", "2i", "2/3", "1/3", 0.2538], ["Sb", "1d", "1/3", "2/3", 0.5]], "relaxed_in": "r²SCAN", "before_relaxation": {"source": "a calculated one from the Open Quantum Materials Database", "space_group": "P-6m2", "cell": {"a": 3.311, "c": 13.597}, "sites": [["Nb", "2g", 0, 0, 0.3372], ["Nb", "2h", "1/3", "2/3", 0.1701], ["Sn", "1a", 0, 0, 0], ["C", "2i", "2/3", "1/3", 0.2534], ["Sb", "1d", "1/3", "2/3", 0.5]]}}, "values": {"formation_energy_eV_per_atom": -0.477, "energy_above_hull_meV_per_atom": 35, "cohesive_energy_eV_per_atom": 6.32, "band_gap_eV": 0.0, "states_at_fermi_level_per_eV_per_atom": 0.53, "unenhanced_sommerfeld_coefficient_mJ_per_K2_per_mol_of_atoms": 1.25, "density_g_per_cm3": 8.29, "volume_Å3_per_atom": 15.93, "magnetic_order": "none", "formation_energy_with_spin_orbit_eV_per_atom": -0.478, "band_gap_with_spin_orbit_eV": 0.0, "states_at_fermi_level_with_spin_orbit_per_eV_per_atom": 0.52, "dimensions_of_bonding": 3, "is_polar": false, "nearest_neighbours_Å": {"Nb–C": 2.21, "Nb–Sb": 2.91, "Nb–Sn": 2.98}, "neighbours": {"Nb1": "3 C at 2.21 Å, 3 Sb at 2.91 Å and 9 Nb (3 at 2.94 and 6 at 3.31 Å)", "Nb2": "3 C at 2.21 Å, 9 Nb (3 at 2.94 and 6 at 3.31 Å) and 3 Sn at 2.98 Å", "Sn": "6 Nb at 2.98 Å and 6 Sn at 3.31 Å [anticuboctahedron]", "C": "6 Nb at 2.21 Å [CNb₆ octahedron, angles 83 to 97°]", "Sb": "6 Nb at 2.91 Å and 6 Sb at 3.31 Å [anticuboctahedron]"}, "lowest_mixture_of_other_formulas": [{"formula": "Nb2SnC", "space_group": "P6_3/mmc", "share_of_atoms": 0.5, "formation_energy_eV_per_atom": -0.486, "structure_is_from": "the Materials Project"}, {"formula": "Nb6C5", "space_group": "C2/m", "share_of_atoms": 0.275, "formation_energy_eV_per_atom": -0.699, "structure_is_from": "the Materials Project"}, {"formula": "NbSb2", "space_group": "C2/m", "share_of_atoms": 0.113, "formation_energy_eV_per_atom": -0.319, "structure_is_from": "the Materials Project"}, {"formula": "Nb5Sb4", "space_group": "I4/m", "share_of_atoms": 0.113, "formation_energy_eV_per_atom": -0.367, "structure_is_from": "the Materials Project"}], "energy_above_that_mixture_meV_per_atom": 35}, "notes_on_the_results": {"notes": ["Through its 3 C, each Nb shares edges with 3 Nb, and corners with 9 Nb (Nb–C–Nb 97 to 180°). That count leaves out Sn and Sb.", "The formation energy is relative to bcc Nb, grey Sn, graphite and rhombohedral Sb.", "No lower state came from starting with parallel spins."]}, "run_times": {"relaxation_and_ground_state": ["The learned potential PET-MAD, first guess at the structure, which DFT may not use (8 atoms): 9 s on 4 vCPUs (Intel Xeon).", "r²SCAN single point, 5 runs (8 atoms): from 8 s (363 k-points, light settings) to 20 s (900 k-points) on 4 vCPUs (AMD EPYC), summing to 66 s.", "r²SCAN relaxation (8 atoms, 363 k-points, 5 steps): 19 s on 4 vCPUs (AMD EPYC).", "r²SCAN relaxation (8 atoms, 900 k-points, 4 steps): 9 s on 16 vCPUs (AMD EPYC).", "r²SCAN single point with band energies (8 atoms, 432 k-points, bands at 150 k-points): 23 s on 4 vCPUs (AMD EPYC).", "r²SCAN single point with density of states (8 atoms, 243 k-points, 1,944-point k-mesh for the density of states): 21 s on 4 vCPUs (AMD EPYC).", "r²SCAN+SOC single point with density of states (8 atoms, 243 k-points, 1,944-point k-mesh for the density of states): 19 s on 16 vCPUs (AMD EPYC).", "Together these used 17 vCPU-minutes."]}}